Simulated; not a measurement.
{"formula": "KCaP3O9", "space_group": "P-6c2", "property": "barrier to an ion's migration", "of": {"ion": "K", "charge": 1, "mechanism": "vacancy", "path": "the easiest"}, "method": {"name": "HSE06 in a supercell, on paths from nudged elastic bands in the learned potential PET-MAD", "program": "The DFT code, with UPET 0.3.1 and ASE 3.30 for the paths", "known_error": "In our tests on 21 barriers of charged defects in insulators, nearly all of them vacancies, HSE06 missed the measured one by 0.16 eV on average and was too low in 17, where r²SCAN missed by 0.13 eV."}, "notes": ["The barrier is the least energy, above the lowest form of one isolated vacancy, at which the hops that were found join into an endless path. The energy to make the vacancy, its binding to other defects, and zero-point motion are left out.", "The supercell has 84 atoms and repeats every 10.4 Å, with the crystal's lattice held. The vacancy is made by removing K⁺, against a uniform background charge, so no polaron goes with it. The lattice is r²SCAN's, and HSE06's own could give another barrier. The potential has no notion of charge, so its own energies may be those of another charge.", "The potential's own figures and the size corrections come from structures that the learned potential PET-MAD relaxed and DFT didn't. The potential was trained on r²SCAN, and has no notion of charge.", "Each energy has its own size correction, for the strain between the defect and its periodic copies, which the potential finds in a cell of 252 atoms. By a sum over point charges, the charge's interaction with its copies makes the barrier too high by about 0.6 eV divided by the static permittivity, which wasn't calculated.", "HSE06 samples the supercell's whole zone with one special k-point.", "The search follows a limited number of forms and hops, and can miss a lower path.", "Fixed settings of the search for hops, unless a run says otherwise: BFGS relaxes the defect's forms to 0.015 eV/Å or for 150 steps, whichever comes first. Each hop is first relaxed halfway along, in up to 5 of the roomiest ways past the atoms in between. Only hops that may bear on a barrier, and a few more, get a band, by one of those ways. Another way gets one only if its middle lies below that band's top, so a lower way can be missed. A band starts with 5 to 9 images between its ends, and has springs of 1 eV/Å² and the improved tangent. FIRE moves it to 0.3 eV/Å or for 25 steps, and then, with its top image climbing and looser limits for the others, to 0.04 eV/Å or for 80 steps. A band that passes a resting place is split there. A top image that hasn't settled is then moved on its own, by BFGS. A hop is given up if its ends relax to other places, if over 0.12 eV/Å is left on its top image, or if an atom jumps over 2.2 Å between images. In a larger cell BFGS relaxes each form and saddle to 0.01 eV/Å or for 110 steps, with a saddle kept from moving along its unstable mode, or along its band if none is found. It counts as lost there if its fastest atom's distance to one of its 4 nearest neighbours changes by over 0.3 Å. Any band still running 120 minutes into the search is stopped, and so is any relaxation at 180 minutes.", "Fixed settings of the denser bands in PET-MAD: up to 12 hops that still have no saddle, and may decide the easiest path or the barrier that was asked for, get such bands from two starts, and keep the lower. Those have 7 to 35 images between their ends, whatever number the run has set, and springs of 5 eV/Å². FIRE moves them whole for up to 250 steps, and only then do their top images climb, by BFGS. They are given up 220 minutes into the search, and in this potential the search's other two limits on time are 180 minutes longer than usual.", "Fixed settings of DFT's correction of a hop: it takes up to 10 quasi-Newton steps, which start from the potential's force constants and move no atom over 0.2 Å. They end once the next is predicted to change the energy by under 0.02 eV, or 0.06 after the last that is allowed, and that change is added. A saddle whose first forces reach 0.15 eV/Å (rms) is also tested by a step off it, if any step is left. HSE06 takes its own such steps after the semilocal functional's, from that one's geometry and force constants wherever it has settled the cell.", "The remaining notes are on the crystal's structure and ground state.", "The gap in r²SCAN is typically 20 to 30% too narrow, by our tests."], "structure": {"cell": {"a": 6.813, "c": 10.429}, "sites": [["K", "2a", 0, 0, 0], ["Ca", "2c", "1/3", "2/3", 0], ["P", "6k", 0.4352, 0.0641, 0.25], ["O", "6k", 0.4402, 0.3016, 0.25], ["O", "12l", 0.0541, 0.3845, 0.1275]], "relaxed_in": "r²SCAN", "starting_structure": "a measured one from the Crystallography Open Database"}, "values": {"barrier_eV": 0.97, "path_crosses_the_crystal": "along c", "hops_calculated_in_DFT": [{"between": "two K sites", "length_Å": 5.21, "direction": "along c", "saddle_above_the_lowest_form_eV": 0.97}], "neighbours_of_the_moving_ion": {"at_the_limiting_saddle": "9 O at 2.75 to 3.05 Å and 3 P at 2.98 Å", "nearest_other_atom_there": "P at 4.14 Å", "nearest_O_there_had_they_not_moved": "2.66 to 2.89 Å", "nearest_O_when_it_is_on_its_lattice_site": "6 at 2.79 Å"}, "size_correction_in_the_barrier_eV": -0.21, "by_the_learned_potential_alone": {"barrier_eV": 0.98, "energies_along_the_limiting_hop_without_size_correction_eV": [0.01, 0.2, 0.91, 1.19, 1.13, 0.93, 0.62, 0.38, 0.26, 0.11, 0.0], "limiting_hop_bows_by_Å": 0.0}}, "ground_state": {"method": "r²SCAN", "program": "dft", "energy_above_hull_meV_per_atom": 1, "magnetic_order": "none"}, "notes_on_the_results": {"notes": ["For comparison, r²SCAN by the DFT code puts the limiting saddle 0.90 eV above the same form of the vacancy, with the same correction for the cell's size, where HSE06 has 0.97.", "On the vacancy as r²SCAN had relaxed it, HSE06 found forces of 0.19 eV/Å (rms), and took 1 step, which moved atoms by up to 0.05 Å. On the saddle as r²SCAN had relaxed it, HSE06 found forces of 0.19 eV/Å (rms), and took 1 step, which moved atoms by up to 0.06 Å.", "Of 2 candidate hops, the potential has a finished band for each. With no correction for the cell's size, it has the limiting hop's top at 1.19 eV. The lowest hop that this calculation left to the potential is one of 6.81 Å along a, with its top at 1.42 eV.", "HSE06's barrier was sought only for the easiest path. In the semilocal functional, the easiest path takes 0.90 eV, and joining hops into one network in all three directions takes 1.16 eV, by a calculation that rests partly on structures which only the potential relaxed.", "In the supercell the potential has 1.19 eV for the saddle that limits its own easiest path, and on the same structures, with no atom moved, a second potential, PET-OMat, has 1.10 eV."]}, "run_times": {"this_property": ["HSE06 single point, 6 runs: from 17 s (28 atoms, 18 k-points) to 44 s (83 atoms, 1 k-point, charged cell) on 16 vCPUs (AMD EPYC), summing to 3.3 min.", "r²SCAN single point, 5 runs: from 10 s (28 atoms, 18 k-points) to 21 s (83 atoms, 1 k-point, charged cell) on 4 vCPUs (AMD EPYC), summing to 78 s.", "The learned potential PET-MAD, relaxations and nudged elastic bands for a vacancy's hops, then single points of the smaller cell in PET-OMat (83 atoms, at least 2 paths, minima and saddles relaxed again with 251 atoms): 27 min on 16 vCPUs (AMD EPYC).", "The learned potential PET-MAD, finite-difference Hessian to precondition DFT's steps, 2 runs (83 atoms): 76 to 79 s each on 4 vCPUs (Intel Xeon).", "Together these used 8.3 vCPU-hours."]}}